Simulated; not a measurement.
{"formula": "NaAuI2", "space_group": "R-3m", "property": "effective masses", "method": {"name": "r²SCAN+rVV10 without spin–orbit coupling or phonons, as the bare bands' conductivity masses, averaged over each edge's carriers at 300 K", "program": "The DFT code and BoltzTraP2 26.3.1", "known_error": "In our tests against HSE06 with spin–orbit coupling, r²SCAN's mean masses were 8% off for the electrons of 12 semiconductors and 13% off for the holes of nine, which were mostly too light."}, "notes": ["A carrier's mass is the harmonic mean over directions.", "The distance to the next band is the least at one k-point, among the states within 0.1 eV of the edge.", "Spin–orbit coupling on its heavy atoms can change the masses markedly.", "Spin–orbit coupling splits a degenerate valence top, and can make the holes' density-of-states mass lighter.", "Coordinates of k are in the reciprocal axes of the conventional cell.", "The remaining notes are on the crystal's structure and ground state.", "In our tests on compounds of Rh, Ir, Pd, Pt or Au with oxygen or a halogen, the gap in r²SCAN+rVV10 was typically 30 to 50% narrower than HSE06's, which may itself be too wide.", "With spin–orbit coupling a gap in r²SCAN+rVV10 is usually too narrow, so it needn't be nearer the real one than the gap without."], "values": {"electron_mass_mₑ": 0.37, "electron_masses_by_direction_mₑ": {"in the ab plane": 0.87, "along c": 0.17}, "electron_density_of_states_mass_mₑ": 0.49, "effective_density_of_conduction_states_at_300_K_per_cm3": 8.6e+18, "conduction_bottom_at": "Γ", "distance_to_the_next_conduction_band_eV": 2.67, "hole_mass_mₑ": 1.5, "hole_masses_by_direction_mₑ": {"in the ab plane": 1.8, "along c": 1.1}, "hole_density_of_states_mass_mₑ": 3.5, "effective_density_of_valence_states_at_300_K_per_cm3": 1.6e+20, "valence_top_at": "zone-boundary point k = (0, 0, 1.5)", "distance_to_the_next_valence_band_eV": 0.0}, "structure": {"cell": {"a": 4.64, "c": 25.217}, "sites": [["Na", "3a", 0, 0, 0], ["Au", "3b", 0, 0, 0.5], ["I", "6c", 0, 0, 0.3988]], "relaxed_in": "r²SCAN+rVV10", "starting_structure": "a calculated one from the Alexandria database"}, "ground_state": {"method": "r²SCAN+rVV10", "program": "dft", "energy_above_hull_meV_per_atom": 126, "magnetic_order": "none"}, "notes_on_the_results": {"notes": ["Two bands meet at the valence top, to within 5 meV."]}, "run_times": {"this_property": ["r²SCAN+rVV10 single point with band energies, 5 runs (4 atoms, 64 k-points): from 6 s (bands at 1 k-point) to 34 s (bands at 249 k-points) on 4 vCPUs (Intel Xeon), summing to 92 s.", "r²SCAN+rVV10 single point with band energies, 2 runs (4 atoms, 64 k-points, bands at 320 k-points): 7 to 13 s each on 16 vCPUs.", "BoltzTraP2, band interpolation and Boltzmann transport (4 atoms, 3 bands, 586 irreducible k-points): 21 s on 4 vCPUs (AMD EPYC).", "Together these used 13 vCPU-minutes."]}}